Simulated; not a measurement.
{"formula": "K2ZnHfO4", "space_group": "I-4", "property": "refractive index and optical absorption", "method": {"name": "r²SCAN by independent particles, moved to HSE06's gap, without excitons, local fields, phonons or spin–orbit coupling", "program": "dft", "known_error": "In our tests on 54 crystals with direct gaps over 1.2 eV, it missed the refractive index measured below the gap by 3% on average, while Abbe numbers were about a quarter too high, and absorption near the edge was often only half the measured."}, "notes": ["The remaining notes are on the crystal's structure and ground state.", "The gap in r²SCAN is typically 20 to 30% too narrow, by our tests."], "values": {"refractive_index_at_long_wavelengths": 1.72, "electronic_permittivity": 2.97, "refractive_index_at_589_nm": 1.75, "refractive_index_at_589_nm_by_polarisation": {"across c": 1.76, "along c": 1.73}, "birefringence_at_long_wavelengths": 0.026, "birefringence_at_589_nm": 0.027, "abbe_number": 44, "onset_of_direct_absorption_at_1_per_μm_eV": 5.51, "onset_above_band_gap_eV": 0.82, "onset_of_direct_absorption_at_10_per_μm_eV": 6.36, "direct_absorption_at_589_nm_per_μm": 0, "efficiency_of_an_ideal_solar_cell_0.5_μm_thick_by_direct_absorption_percent": 0.0}, "structure": {"cell": {"a": 5.806, "c": 8.06}, "sites": [["K", "2a", 0, 0, 0], ["K", "2c", 0, 0.5, 0.25], ["Zn", "2b", 0, 0, 0.5], ["Hf", "2d", 0, 0.5, 0.75], ["O", "8g", 0.1454, 0.257, 0.6194]], "relaxed_in": "r²SCAN", "starting_structure": "a calculated one from the Alexandria database"}, "ground_state": {"method": "r²SCAN", "program": "dft", "energy_above_hull_meV_per_atom": 55, "magnetic_order": "none"}, "notes_on_the_results": {"notes": ["Every transition is moved up by 1.01 eV, which makes the least direct gap 5.14 eV, as in HSE06. The band gap in HSE06 is 4.68 eV, and without phonons nothing is absorbed between the two.", "The transition across r²SCAN's least direct gap, at Γ, is weak: its Kane energy 2|p|²/m is 0.21 eV, as a mean over polarisations (0.31 across c and 0.00 along c). That is summed over the 2 transitions within about 0.03 eV of the lowest. The first transition at that point whose mean Kane energy is 1 eV or more lies 0.39 eV higher.", "Direct absorption that is under 1 per μm, but can still matter in a thick piece, begins at the least direct gap of 5.14 eV.", "Some polarisation reaches 1 per μm at 5.46 eV, and at 5.61 eV all of them do, a spread of 0.14 eV. By axis, it is first reached at 5.61 eV across c and 5.46 eV along c.", "Up to 12 eV, the mean ε₂, smoothed by 0.1 eV, has a peak of 4.7 at 8.4 eV.", "The onsets share the error of HSE06's gap. In our tests on crystals other than halides to which it gave 4 to 6 eV, HSE06 missed 14 measured band gaps by 0.4 eV on average, nearly always too narrow, and 28 edges of absorption by as much, either way."]}, "run_times": {"this_property": ["HSE06 single point (8 atoms, 4×4×4 k-mesh): 9 s on 16 vCPUs (Intel Xeon).", "r²SCAN single point with independent-particle optics (8 atoms, 5×5×5 k-mesh, 73 bands, k·p interpolation between the k-points): 25 s on 4 vCPUs (Intel Xeon).", "r²SCAN single point with independent-particle optics (8 atoms, 5×5×5 k-mesh, 1 k-point for the optics, 21 empty bands): 14 s on 4 vCPUs (Intel Xeon).", "Together these used 5.0 vCPU-minutes."]}}